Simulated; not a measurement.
{"formula": "VPS4", "space_group": "P-1", "property": "band gap", "method": {"name": "HSE06, without phonons or spin–orbit coupling", "program": "dft", "known_error": "In our tests on 44 magnetic insulators of 3d metals, HSE06 missed the measured gap, mostly an edge of absorption, by 0.7 eV on average, and was usually too wide."}, "notes": ["Whether the gap is direct is judged in the zone of the magnetic cell, which is twice as large as the crystal's primitive cell and folds its bands.", "HSE06 can open a false gap in a magnetic chalcogenide, pnictide or intermetallic compound of V, Cr, Fe, Co or Ni that is really a metal, or make a real gap far too wide: in one of our tests three times the measured one.", "The remaining notes are on the crystal's structure and ground state.", "r²SCAN+rVV10 can choose the wrong magnetic order, or give one to a crystal that really has none."], "values": {"band_gap_eV": 2.37, "gap_type": "indirect", "least_direct_gap_eV": 2.43}, "structure": {"cell": {"a": 6.054, "b": 6.278, "c": 6.536, "alpha": 84.45, "beta": 88.09, "gamma": 79.04}, "sites": [["V", "2i", 0.2018, 0.1914, 0.0539], ["P", "2i", 0.3183, 0.7639, 0.8139], ["S", "2i", 0.0654, 0.033, 0.7535], ["S", "2i", 0.1135, 0.5375, 0.8003], ["S", "2i", 0.4016, 0.2668, 0.3576], ["S", "2i", 0.4175, 0.7923, 0.1079]], "relaxed_in": "r²SCAN+rVV10", "starting_structure": "a calculated one from the Alexandria database"}, "ground_state": {"method": "r²SCAN+rVV10", "program": "dft", "energy_above_hull_meV_per_atom": 19, "band_gap_eV": 1.26, "magnetic_order": "antiferromagnetic"}, "notes_on_the_results": {"notes": ["The remaining notes are on the crystal's structure and ground state.", "The crystal lies 19 meV per atom above another structure of this formula, one built by analogy in space group C2/m."]}, "run_times": {"this_property": ["HSE06 single point with band energies (24 atoms, 18 k-points, bands at 8 k-points, spin-polarised): 49 s on 16 vCPUs (AMD EPYC)."]}}